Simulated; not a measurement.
{"step": "CCN* → CN* + C*", "face": "Ru(0001)", "about": "Part of a survey of atoms and small clusters of C, B, Si and P, some with N or O, which a precursor or co-reactant might leave in the thermal atomic layer deposition of Ru on itself. The slab was cut from the crystal at rev-vdW-DF2's lattice (a = 2.711, c = 4.276 Å), and is 6.4 Å thick, with its lowest 50% of atoms held. In rev-vdW-DF2's tests of this slab with Cl, CO and an adatom, a finer k-mesh than the energies' moved an energy of adsorption by up to 0.01 eV (0.5%), a wider cell (where the site was the same) by 0.01 eV (0.6%), and more held layers by 0.07 eV (3.3%), where the percentages are of those energies' mean size.", "method": "Plane-wave PAW DFT in our DFT code. rev-vdW-DF2 made the structures and vibrations, from starts that learned potentials proposed, and r²SCAN+rVV10, optB88-vdW and RPBE are single points on those structures. optB88-vdW is close kin to rev-vdW-DF2, so their agreement shows little, and RPBE has no dispersion, so it binds large fragments too weakly. A star marks what is adsorbed. Each fragment is alone in its cell on a clean face, where a film that grows is crowded and rough. Energies are electronic, with no zero-point energy unless they say so. The slab is Ru64, with its lowest 32 atoms held, in a cell of 1.02 nm² by 22.5 Å, with a dipole correction. Its k-mesh is 2×2 shifted for structures and 3×3 shifted for energies, which are extrapolated from a Gaussian smearing of 0.2 eV. Each energy had a search for lower electronic states. rev-vdW-DF2's also tested for a magnet, and the other methods have spin only where it found one. Wavenumbers are with the slab held still, so by the reduced mass the stretch of a bond to one of its atoms is too low, by up to about half where that atom is much the lighter. Reactants and products are each at their lowest found, and apart, from runs that aren't among those timed here. Atoms count as bonded within 1.22 times the sum of their covalent radii plus 0.1 Å, and hollows of different stacking aren't told apart.", "search": "The learned potential PET-MAD began 18 scans and 40 guesses with the bonds half made, and refined the lowest, which it also tried at 24 other places. Another learned potential climbed from 32 copies of the lowest tops. DFT tried 2 of the lowest paths, and a lower one may exist. Moves between sites and conformers are taken to be faster than the step. One calculator jumped between all these structures, which is the likely cause of any warning on its trajectory's energy.", "known_errors": ["Against 15 barriers of small molecules on Ru, Rh, Ir and NiAl, derived from measurements (three are those of functionals that match molecular beams, one of them RPBE), the mean absolute error was 0.41 eV (46% of the mean size) in rev-vdW-DF2, 0.50 (55%) in r²SCAN+rVV10, 0.35 (39%) in optB88-vdW and 0.16 (18%) in RPBE. On average rev-vdW-DF2 put the 7 from the gas 0.56 eV (77%) too low, the 5 splittings on the surface 0.29 eV (31%) too low and the 3 recombinations 0.28 eV (22%) too high. In rev-vdW-DF2, 29 differences between them of over 0.2 eV (0.87 on average) were 58% off, and 86% had the right sign. So rev-vdW-DF2 missed our pass mark (0.2 eV and 25%, with differences under 50% off and 85% right in sign). RPBE met it. Trends between faces are barely tested. No measured case had a halogen, a precursor or a large ligand, or was on Mo or a silicide.", "No measured case had B, Si, P, a bare cluster or a C–C scission, and the error in an energy of formation grows with each atom.", "A random 162 steps were searched again on PET-MAD alone, about three times as hard and from another seed. In rev-vdW-DF2 its top was over 0.1 eV lower (about 14% of a typical barrier) in 24, and that much higher in 11. Only 10 of the lower ones were converged saddles that lead to the products, and those were at most 0.5 eV lower.", "As a test of the program alone, VASP made r²SCAN+rVV10 single points on the same structures for 1099 steps of smaller fragments without spin. Its barriers differed from our DFT code's by a mean 0.004 eV (0.6% of their mean size), and by at most 0.03."], "outcome": "The top is a saddle that was converged on DFT's forces, with a negative curvature along its mode. DFT relaxations from its two sides gave the structures before and after it. Those could stop at 0.05 eV/Å, so either may be a shelf and no true minimum.", "top_above_the_reactants_eV": {"rev-vdW-DF2": 0.81, "r²SCAN+rVV10": 0.72, "optB88-vdW": 0.93, "RPBE": 1.12, "range": "0.40 eV, 45% of their mean size (0.21 eV without RPBE)"}, "reaction_energy_eV": {"rev-vdW-DF2": -0.72, "r²SCAN+rVV10": -0.97, "optB88-vdW": -0.58, "RPBE": -0.34, "range": "0.63 eV, 97% of their mean size (0.39 eV without RPBE)", "signs": "agree"}, "rates": {"about": "By transition-state theory, at kT/h over the highest in free energy of the top and the two sides, with no tunnelling, diffusion or count of equivalent paths. Where two fragments meet, a constant is per site, and is to be multiplied by both coverages. The adsorbate's atoms vibrate harmonically on a rigid slab, with imaginary modes and those under 50 cm⁻¹ raised to that, which understates the entropy of what is loosely bound.", "°C": [200, 300, 400], "forward": {"rev-vdW-DF2_zero_point_change_to_the_top_eV": -0.08, "rev-vdW-DF2_prefactor_over_the_top_at_300_°C_per_s": "1.6e+12", "log10_rate_constant_per_s": {"rev-vdW-DF2": [4.3, 5.7, 6.7], "r²SCAN+rVV10": [5.2, 6.5, 7.4], "optB88-vdW": [3.0, 4.6, 5.8], "RPBE": [1.0, 3.0, 4.4], "range": [4.2, 3.5, 3.0], "range_without_RPBE": [2.2, 1.9, 1.6]}}, "backward": {"rev-vdW-DF2_zero_point_change_to_the_top_eV": -0.03, "rev-vdW-DF2_prefactor_over_the_top_at_300_°C_per_s": "1.0e+13", "log10_rate_constant_per_s": {"rev-vdW-DF2": [-3.1, -0.3, 1.7], "r²SCAN+rVV10": [-4.8, -1.7, 0.5], "optB88-vdW": [-2.9, -0.1, 1.9], "RPBE": [-2.3, 0.4, 2.3], "range": [2.5, 2.1, 1.8], "range_without_RPBE": [1.9, 1.6, 1.4]}}}, "in_rev-vdW-DF2": {"apart": {"CCN*": "C to 3 Ru", "C*": "C to 3 Ru", "CN*": "C to 3 Ru; N to 2 Ru"}, "along_the_path": {"before": {"eV_against_the_top_on_the_structures_mesh": -0.68, "parting_C1–C2_Å": 1.36, "bonded": "C to 3 Ru; C to 2 Ru; N to 2 Ru"}, "top": {"eV_against_the_top_on_the_structures_mesh": 0.0, "parting_C1–C2_Å": 1.79, "bonded": "C to 3 Ru; C to 2 Ru; N to 1 Ru"}, "after": {"eV_against_the_top_on_the_structures_mesh": -1.2, "parting_C1–C2_Å": 2.89, "bonded": "C to 3 Ru (×2); N to 2 Ru"}}, "at_the_top": {"bonds_to_the_slab_Å": {"C1–Ru(s)": [1.95, 1.96, 2.03], "C2–Ru(s)": [1.99, 2.29], "N3–Ru(s)": [2.26]}, "own_bonds_Å": {"C1–C2": 1.79, "C2–N3": 1.22}, "bader_charge_e": -1.04, "bader_charges_e": {"C1": -0.54, "C2": 0.58, "N3": -1.08}, "work_function_eV": {"clean": 5.3, "with_it": 5.64}, "d_band_centre_of_the_bonded_atoms_when_clean_eV": -1.46, "largest_move_of_a_slab_atom_Å": 0.15, "wavenumbers_cm-1": "468i 120 206 300 396 444 510 527 1679", "structure_Å": "C1 0.00 0.00 1.15; C2 -1.70 0.23 1.65; N3 -2.37 1.07 2.25; Ru(s) -1.44 -0.94 0.07; Ru(s) 0.00 1.61 0.04; Ru(s) 1.38 -0.90 0.10; Ru(s) -2.77 1.50 0.07"}}, "run_times": ["a search for a fragment's poses with the learned potential PET-MAD (67 atoms): 624 s on 16 vCPUs (Intel Xeon).", "a search for a step's saddles with the learned potential PET-MAD (67 atoms): 241 s on 16 vCPUs (AMD EPYC).", "rev-vdW-DF2 search for a saddle and its ends in our DFT code, with the learned potential PET-MAD choosing the steps (67 atoms): 900 s on 16 vCPUs (Intel Xeon).", "rev-vdW-DF2 relaxation of a slab in our DFT code (64 atoms): 29 s on 16 vCPUs (AMD EPYC).", "rev-vdW-DF2 single point on a slab in our DFT code, with a search for lower electronic states, 3 runs (64 to 67 atoms): 16 to 310 s each on 16 vCPUs (AMD EPYC, Intel Xeon).", "r²SCAN+rVV10 single point on a slab in our DFT code, with a search for lower electronic states, 2 runs (64 to 67 atoms): 130 to 133 s each on 16 vCPUs (AMD EPYC).", "optB88-vdW single point on a slab in our DFT code, with a search for lower electronic states, 2 runs (64 to 67 atoms): 32 to 45 s each on 16 vCPUs (AMD EPYC).", "RPBE single point on a slab in our DFT code, with a search for lower electronic states, 2 runs (64 to 67 atoms): 24 to 41 s each on 16 vCPUs (AMD EPYC).", "searches for saddles and their ends with a learned potential, and not DFT (67 atoms): 21 s on one shared H100.", "rev-vdW-DF2 force constants of an adsorbate by finite differences in our DFT code (67 atoms): 254 s on 16 vCPUs (AMD EPYC)."]}